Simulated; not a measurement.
{"formula": "Ti5Au2C3", "space_group": "R-3m", "property": "Mössbauer parameters", "of": {"nucleus": "197Au"}, "method": {"name": "r²SCAN", "program": "dft", "known_error": "Those of linear gold(I) were 11 to 38% too small, and those of square-planar gold(III) up to 1.9 mm/s off, most of all where the measured one is near zero."}, "notes": ["Spin–orbit coupling is left out, which can move the gradients at and beside Au. In our tests it moved some heavy elements' by next to nothing, and Bi's in Bi₂Se₃ by over half.", "The line was fitted to shifts from −1.47 to +2.45 mm/s, so one outside that range may be further off."], "values": {"sites": {"Au": {"isomer_shift_mm_per_s": null, "quadrupole_splitting_mm_per_s": -3.45, "Vzz_1e21_V_per_m2": -32.5, "asymmetry": 0, "Vzz_axis": "along c"}}}, "structure": {"cell": {"a": 3.069, "c": 48.278}, "sites": [["Ti", "3a", 0, 0, 0], ["Ti", "6c", 0, 0, 0.1908], ["Ti", "6c", 0, 0, 0.2839], ["Au", "6c", 0, 0, 0.096], ["C", "3b", 0, 0, 0.5], ["C", "6c", 0, 0, 0.3602]], "relaxed_in": "r²SCAN", "starting_structure": "a calculated one, made by putting other elements into a structure from the Materials Project or the Crystallography Open Database and relaxing it with the learned potential PET-OMat"}, "ground_state": {"method": "r²SCAN", "program": "dft", "energy_above_hull_meV_per_atom": 14, "magnetic_order": "none"}, "notes_on_the_results": {"notes": ["The parameters are for atoms at rest. Velocities are for the γ ray of 77.3 keV. The splitting has the sign of eQVzz, for the ground level's tabulated quadrupole moment Q of +547 mb (Stone, IAEA, INDC(NDS)-0833, 2021).", "At Au the isomer shift comes out as +4.17 mm/s.", "By Löwdin's projections in the DFT code, Au's d orbitals hold 9.62 electrons, and dxy + dx²−y² − (dxz + dyz)/2 − dz² is +0.07, with z along the axis of Vzz. These counts move charge from anions to cations, so they compare only between sites with like neighbours, and to about 0.03 electron. A positive imbalance makes Vzz more positive, but uneven p orbitals, which aren't counted, often outweigh it.", "The isomer shift is against a source in Pt, from the density at the nucleus by a straight line that is fitted to the measured shifts of 12 sites. It misses those by nearly a fifth of their range, so the shift isn't given as a value."]}, "run_times": {"this_property": ["r²SCAN single point with electric field gradients (10 atoms, 3,136 k-points): 95 s on 4 vCPUs (Intel Xeon).", "r²SCAN single point with electric field gradients on a coarser k-mesh as a check (10 atoms, 1,728 k-points): 80 s on 4 vCPUs (Intel Xeon).", "r²SCAN single point (10 atoms, 676 k-points): 23 s on 4 vCPUs (AMD EPYC).", "Together these used 13 vCPU-minutes."]}}